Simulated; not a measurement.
{"formula": "Au2B2SeS3", "space_group": "C2", "property": "electronic permittivity and Born charges", "method": {"name": "HSE06 perturbation theory, with the ions held, on the structure from r²SCAN", "program": "dft", "known_error": "In our tests of HSE06 on 19 crystals without moments, the electronic permittivity was typically 2% from the measured one, and at worst 35% too low."}, "notes": ["The indices and the reflectance, at normal incidence, hold well below the gap and above the vibrations, and the polarisability is by Clausius and Mossotti's relation. A single permittivity is a mean over directions, and the single index and the reflectance follow from the mean electronic permittivity. The principal indices are listed lowest first, and the birefringence is their spread.", "Tensors have x along a and y in the plane of a and b, and a Born tensor is that of the atom at its site's listed position, with a row for each direction of the field. An element's sites are numbered in the structure's order.", "The values leave out spin–orbit coupling.", "The remaining notes are on the crystal's structure and ground state.", "The gap in r²SCAN is typically 20 to 30% too narrow, by our tests.", "With spin–orbit coupling a gap in r²SCAN is usually too narrow, so it needn't be nearer the real one than the gap without."], "caution": "Some of these results are doubtful; see the notes after them.", "values": {"electronic_permittivity": 8.43, "refractive_index": 2.9, "principal_refractive_indices": [2.752, 2.914, 3.038], "birefringence": 0.285, "reflectance_below_the_gap": 0.238, "electronic_polarisability_Å3_per_formula_unit": 22.8, "electronic_permittivity_tensor": [[8.6, 0, -0.8], [0, 8.49, 0], [-0.8, 0, 8.2]], "born_charges_e": [{"site": "Au", "mean": 1.11, "tensor": [[0.97, 0.13, -0.27], [0.01, 1.23, -0.06], [-0.25, -0.12, 1.13]]}, {"site": "B", "mean": 1.95, "tensor": [[2.15, -0.17, -0.27], [0.26, 1.84, 0.03], [-0.01, -0.11, 1.86]]}, {"site": "Se", "mean": -1.22, "tensor": [[-0.74, 0, 0.35], [0, -1.11, 0], [-0.14, 0, -1.82]]}, {"site": "S1", "mean": -1.67, "tensor": [[-2.52, 0, 0.6], [0, -1.21, 0], [0.55, 0, -1.29]]}, {"site": "S2", "mean": -1.61, "tensor": [[-1.49, 0.5, 0.07], [0.61, -1.91, 0.17], [0.06, 0, -1.44]]}]}, "structure": {"cell": {"a": 10.581, "b": 5.369, "c": 5.576, "beta": 122.32}, "sites": [["Au", "4c", 0.1214, 0, 0.8038], ["B", "4c", 0.1324, 0.5211, 0.3888], ["Se", "2a", 0, 0.7155, 0], ["S", "2b", 0, 0.3689, 0.5], ["S", "4c", 0.2295, 0.2528, 0.3184]], "relaxed_in": "r²SCAN", "starting_structure": "a guess, made by putting other elements into a known structure and scaling its cell"}, "ground_state": {"method": "r²SCAN", "program": "dft", "energy_above_hull_meV_per_atom": 252, "magnetic_order": "none"}, "notes_on_the_results": {"notes": ["Those differ slightly, which adds to the error of any difference between the runs, and can by itself fail a check.", "The field's first k-mesh was too coarse, so HSE06's response is from a finer one.", "The structure's stability wasn't tested in HSE06. In r²SCAN a vibration at Γ is imaginary, at 24i cm⁻¹.", "The remaining notes are on the crystal's structure and ground state.", "The crystal's relaxation moved far from the starting structure.", "Started from a learned potential's guess instead, DFT relaxes the crystal into another form, with space group C2 and 16.65 Å³ per atom, which is 5 meV per atom lower, and which the energy above the hull doesn't count."]}, "run_times": {"this_property": ["HSE06 single point (8 atoms, 32 k-points): 16 s on 16 vCPUs (Intel Xeon).", "HSE06 DFPT permittivity and Born charges with their ground state (8 atoms, 32 k-points): 4.2 min on 16 vCPUs (Intel Xeon).", "r²SCAN DFPT permittivity and Born charges with their ground state (8 atoms, 32 k-points): 44 s on 4 vCPUs (AMD EPYC).", "r²SCAN DFPT permittivity and Born charges with their ground state (8 atoms, 120 k-points, 294-point k-mesh for the density and further k-points of its own for the field's response): 48 s on 16 vCPUs (Intel Xeon).", "HSE06 DFPT permittivity and Born charges with their ground state (8 atoms, 135 k-points, further k-points of its own for the field's response): 69 s on 32 vCPUs (Intel Xeon).", "Together these used 2.1 vCPU-hours."]}}